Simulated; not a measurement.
{"film": "amorphous ZnSnO₃", "guest": "Ca", "charge": "+2", "method": "Plane-wave PAW DFT in our DFT code, at Γ, in fixed periodic cells with one added atom of the guest. Many starts were proposed by a learned potential, and r²SCAN found every structure here, with a cutoff of 330 eV, coarse grids and a held total spin. Energies are single points at those structures, with a free spin and the program's search for lower electronic states, in r²SCAN, r²SCAN+rVV10 and PBEsol at 570 eV, and in HSE06 and DD-PBE0 at 510 eV. (The cutoffs are smooth, and the program's warnings quote their upper ends, 10% higher.) Another method may prefer another site, spin or path than r²SCAN's. DD-PBE0 is PBE0 with 1/ε∞ of exact exchange, here 0.24. A full shell with a wide gap was tested for a magnetic state only in r²SCAN. There is no spin–orbit coupling, and no thermal or zero-point term. A cell's highest filled and lowest empty Kohn–Sham levels are given where they lie at the guest, shifted for its images, which can put them outside the gap.", "cells": "The film is modelled by 6 periodic cells, with no surface, which were chosen from 8 for a low energy and a wide gap. First the learned potential PET-MAD-S 1.6 quenched them from the melt at a median rate of about 60 K/ps, with springs to keep hot anions from pairing. r²SCAN, in an earlier build of our DFT code, then aged each by keeping whichever of over 100 local disturbances lowered it, and r²SCAN+rVV10 relaxed it to zero stress. This record uses 2 of them.", "check_against_measurements": "This film and charge haven't been checked. In the method's main check, which it missed, singly charged ions' barriers in SiO₂ and As₂Se₃ were about a quarter too low. Six looser comparisons were from 56% too low to 31% too high, and four disputed or doubtful measurements were missed by factors of 2 to 9.", "known_errors": "Cells' barriers scatter by a median 21% of their mean. A missed chain leaves a barrier too high, and a missed site too low. Searched twice as hard from another seed, 11 barriers under 2.8 eV moved by a mean of 7% (37% at worst). Higher ones are usually too high: 11 moved by a mean of 12% (39% at worst), mostly downwards. The RPA, at r²SCAN's structures, differed from 113 full shells' barriers by a mean of 4%, and VASP's r²SCAN from 14 barriers by 1%. In cells four times as large, 9 barriers at charge +1 moved by a mean of 1.4%, and 3 other saddles weren't found again. Real films have rarer and deeper traps, and other defects, than a few small cells do.", "film_alone": {"atoms_in_a_cell": {"O": 63, "Sn": 21, "Zn": 21}, "density_g_per_cm3": 6.42, "r²SCAN_permittivity_at_Γ_as_a_median_of_three_cells": {"static": 15.03, "optical": 4.12}, "gap_at_Γ_eV": {"r²SCAN": 1.27, "r²SCAN+rVV10": 1.23, "PBEsol": 0.72, "HSE06": 2.41, "DD-PBE0": 3.04}}, "definitions": "A cell's barrier is the highest top on the lowest chain of hops found that takes the guest from its lowest site to a site at least 10 Å away, and counts from the lowest site. The search, in r²SCAN, pulled the guest from the low sites in many directions, ran elastic bands between some of them, converged the saddles that mattered, and relaxed to both sides of each. The other methods were run only at the first site and r²SCAN's one or two highest tops, so they can miss their own highest. It's that atom's own barrier, with no field and no other defect. The charge is the whole cell's, and the barrier has no correction for its images. The film's strain energy is that of its atoms as they stand, with the guest taken away, over the untouched film. Its lasting change compares the last site with the first, each emptied and relaxed. Two of the film's atoms count as bonded up to 0.33 Å over their covalent radii's sum, unless both are Si, Ge, B or P and they share two or more N, O or C neighbours. A bond is listed as broken or made only if their distance also changes by over 0.5 Å, and a metal's contacts with metals, Si or Ge aren't listed.", "this_charge's_mean_energy_over_the_stablest_at_mid-gap_eV": {"r²SCAN": 0.0, "HSE06": 0.0}, "mean_barrier_eV": {"r²SCAN": 3.01, "r²SCAN+rVV10": 3.01, "PBEsol": 2.82, "HSE06": 3.03, "DD-PBE0": 3.03}, "methods_spread_percent_of_r²SCAN's": 7, "methods_agree_on_the_cells'_order": true, "rates": {"about": "log₁₀ of the rate a second of such a move, from each method's mean barrier, with an assumed prefactor of 10¹³ a second, no field, and the film and the charge unchanged. An error of 0.2 eV is 1.5 powers of ten at 400 °C.", "100 °C": {"r²SCAN": -27.7, "r²SCAN+rVV10": -27.7, "PBEsol": -25.1, "HSE06": -27.9, "DD-PBE0": -27.9, "r²SCAN's_slowest_and_fastest_cells": [-30.3, -25.0]}, "400 °C": {"r²SCAN": -9.5, "r²SCAN+rVV10": -9.5, "PBEsol": -8.1, "HSE06": -9.7, "DD-PBE0": -9.7, "r²SCAN's_slowest_and_fastest_cells": [-11.0, -8.1]}}, "by_cell": {"cell 1": {"search": "12 paths that a learned potential proposed, 415 pulls and 23 bands met 173 sites and 61 converged saddles, in 16,606 force calls, of which the last 5,083 gained little or nothing.", "barrier_eV": {"r²SCAN": 2.82, "r²SCAN+rVV10": 2.83, "PBEsol": 2.71, "HSE06": 2.74, "DD-PBE0": 2.75}, "r²SCAN": {"lowest_site": {"film's_bonds_changed": {"broken": {"Zn–O": 3}, "made": {"Zn–O": 6, "Sn–O": 1}}, "neighbours_Å": "O 2.20, O 2.34, O 2.36, O 2.41, O 2.45, O 2.48, O 2.80", "guest's_Bader_charge_e": 1.61, "cell's_moment_μB": 0, "film's_strain_energy_eV": 3.46, "atoms_within_3.6_Å_of_the_guest_xyz": "O -1.09 1.40 -1.30; O -0.55 -0.63 2.18; O 2.09 0.15 1.08; O -1.57 -1.80 -0.30; O 1.15 -1.87 -1.09; O 1.66 1.16 -1.45; O -0.87 2.10 1.63; O -0.85 -0.87 -2.88; Zn 2.23 -0.51 -2.25; Zn 0.38 2.28 -2.31; Sn 1.45 -0.43 2.90; Sn -0.59 -2.63 -1.86; Zn -0.94 -3.11 1.02; Sn 2.93 1.79 -0.04; Sn -2.30 0.40 -2.60; Sn -1.81 0.80 2.90; O 1.63 3.03 0.96; O 0.96 -3.02 1.66"}, "highest_top": {"distance_from_the_lowest_site_Å": 2.9, "film's_bonds_changed_since_then": {"broken": {"Zn–O": 7, "Sn–O": 1}, "made": {"Sn–O": 1, "Zn–O": 5}}, "neighbours_Å": "O 2.03, O 2.22, O 2.31, O 2.42, O 2.48, Zn 2.77, O 2.85, Zn 2.93", "guest's_Bader_charge_e": 1.54, "cell's_moment_μB": 0, "film's_strain_energy_eV": 4.57, "atoms_within_3.6_Å_of_the_guest_xyz": "O -0.14 -2.02 -0.16; O -0.12 2.20 0.25; O -0.04 -0.27 2.30; O -0.63 -0.29 -2.32; O -2.47 0.18 0.23; Zn -1.84 0.65 1.96; O 2.49 0.43 1.33; Zn 1.88 0.00 -2.25; Zn -0.54 2.51 -1.56; Sn 1.86 2.33 0.62; Sn -1.14 -2.17 -1.86; O 2.27 1.67 -1.31; O 2.70 -1.22 -1.12; Zn 1.03 -3.17 0.65"}, "hops": [{"top_eV": 2.64, "neighbours_at_the_top_Å": "O 2.05, O 2.21, O 2.23, O 2.34, O 2.42, O 2.54", "next_site_eV": 2.19, "neighbours_there_Å": "O 2.03, O 2.27, O 2.30, O 2.49, O 2.50, O 2.65, O 2.69", "guest_moves_Å": 2.5, "film's_largest_move_Å": 4.3, "lesser_sites_passed": 2}, {"top_eV": 2.82, "neighbours_at_the_top_Å": "O 2.03, O 2.22, O 2.31, O 2.42, O 2.48, Zn 2.77, O 2.85, Zn 2.93", "next_site_eV": 0.69, "neighbours_there_Å": "O 2.14, O 2.19, O 2.28, O 2.38, O 2.42, O 2.66", "guest_moves_Å": 2.3, "film's_largest_move_Å": 3.2, "lesser_sites_passed": 1}, {"top_eV": 2.23, "neighbours_at_the_top_Å": "O 2.09, O 2.23, O 2.25, O 2.30, Zn 2.54, O 2.67, O 2.83, O 2.84", "next_site_eV": 1.13, "neighbours_there_Å": "O 2.09, O 2.26, O 2.34, O 2.37, O 2.42, O 2.49", "guest_moves_Å": 3.7, "film's_largest_move_Å": 4.1, "lesser_sites_passed": 4}, {"top_eV": 1.71, "top_is": "the highest point of a pull or a band, as no saddle converged", "neighbours_at_the_top_Å": "O 2.16, O 2.22, O 2.23, O 2.59, O 2.65, O 2.66", "next_site_eV": 1.24, "neighbours_there_Å": "O 2.16, O 2.24, O 2.51, O 2.52, O 2.62, O 2.74, O 2.76", "guest_moves_Å": 0.8, "film's_largest_move_Å": 1.0, "lesser_sites_passed": 2}, {"top_eV": 2.8, "neighbours_at_the_top_Å": "O 2.13, O 2.20, O 2.20, O 2.28, O 2.95", "next_site_eV": 2.21, "neighbours_there_Å": "O 2.19, O 2.30, O 2.31, O 2.32, O 2.38, O 2.40", "guest_moves_Å": 6.3, "film's_largest_move_Å": 1.9, "lesser_sites_passed": 9}, {"top_eV": 2.66, "neighbours_at_the_top_Å": "O 2.18, O 2.20, O 2.21, O 2.50, O 2.93", "next_site_eV": 1.59, "neighbours_there_Å": "O 2.29, O 2.31, O 2.33, O 2.34, O 2.35, O 2.51, O 2.64, Zn 2.68, O 2.92", "guest_moves_Å": 2.2, "film's_largest_move_Å": 1.1}], "film's_bonds_changed_at_the_end": {"broken": {"Zn–O": 12, "Sn–O": 4}, "made": {"Zn–O": 10, "Sn–O": 5}}, "lasting_change_in_the_film_eV": 0.39}}, "cell 2": {"search": "3 paths that a learned potential proposed, 155 pulls and 7 bands met 109 sites and 19 converged saddles, in 8,439 force calls, of which the last 4,889 gained little or nothing.", "barrier_eV": {"r²SCAN": 3.21, "r²SCAN+rVV10": 3.19, "PBEsol": 2.94, "HSE06": 3.31, "DD-PBE0": 3.31}, "r²SCAN": {"lowest_site": {"film's_bonds_changed": "none", "neighbours_Å": "O 2.33, O 2.42, O 2.44, O 2.46, O 2.48, O 2.52, O 2.53, O 2.68, O 2.95", "guest's_Bader_charge_e": 1.6, "cell's_moment_μB": 0, "film's_strain_energy_eV": 2.09, "atoms_within_3.6_Å_of_the_guest_xyz": "O -0.13 2.32 -0.14; O -1.99 -0.44 1.29; O 0.97 -1.62 1.55; O -1.15 -2.13 -0.42; O 0.82 1.07 2.08; O 2.41 0.63 -0.36; O 0.71 0.86 -2.27; O -2.20 0.44 -1.46; Zn -0.87 -2.22 1.62; O 1.77 -1.98 -1.28; Sn 1.82 2.35 0.82; Sn -2.94 -1.18 -0.44; Zn -0.04 -2.57 -1.98; Zn -1.06 0.18 -3.11; Sn 2.40 -0.27 -2.27; Sn 0.48 2.82 -2.03"}, "highest_top": {"distance_from_the_lowest_site_Å": 8.5, "film's_bonds_changed_since_then": {"broken": {"Sn–O": 3, "Zn–O": 2}, "made": {"Sn–O": 4, "Zn–O": 3}}, "neighbours_Å": "O 2.15, O 2.19, O 2.25, O 2.26, O 2.37, O 2.55, O 2.90", "guest's_Bader_charge_e": 1.52, "cell's_moment_μB": 0, "film's_strain_energy_eV": 3.84, "atoms_within_3.6_Å_of_the_guest_xyz": "O 0.29 1.49 1.53; O 1.37 -1.28 -1.12; O -2.07 0.81 -0.31; O 0.15 1.64 -1.54; O -1.38 -1.84 0.59; O 1.56 -1.17 1.65; Zn 0.22 0.06 2.72; Zn -1.06 2.50 0.46; O -1.03 -1.23 -2.41; Sn -0.08 -2.73 -1.20; Sn 2.96 -0.74 0.12; O 2.79 1.24 0.15; Sn -0.92 0.70 -2.90; Sn -3.01 -0.50 1.00; O -2.06 0.31 2.61"}, "hops": [{"top_eV": 2.8, "neighbours_at_the_top_Å": "O 2.10, O 2.14, O 2.17, O 2.48, O 2.72", "next_site_eV": 2.13, "neighbours_there_Å": "O 2.23, O 2.24, O 2.30, O 2.48, O 2.50, O 2.56, O 2.72, O 2.79", "guest_moves_Å": 3.2, "film's_largest_move_Å": 1.4, "lesser_sites_passed": 1}, {"top_eV": 2.78, "neighbours_at_the_top_Å": "O 2.22, O 2.27, O 2.35, O 2.36, O 2.45, O 2.54, O 2.56, Zn 2.66", "next_site_eV": 0.38, "neighbours_there_Å": "O 2.27, O 2.35, O 2.38, O 2.47, O 2.49, O 2.49, O 2.93", "guest_moves_Å": 0.8, "film's_largest_move_Å": 3.4}, {"top_eV": 1.53, "neighbours_at_the_top_Å": "O 2.14, O 2.27, O 2.34, O 2.35, O 2.42, O 2.85", "next_site_eV": 1.37, "neighbours_there_Å": "O 2.15, O 2.25, O 2.31, O 2.34, O 2.37, O 2.50, O 2.62", "guest_moves_Å": 2.6, "film's_largest_move_Å": 2.0, "lesser_sites_passed": 2}, {"top_eV": 3.19, "neighbours_at_the_top_Å": "O 2.14, O 2.15, O 2.18, O 2.18, O 2.87", "next_site_eV": 2.52, "neighbours_there_Å": "O 2.13, O 2.25, O 2.33, O 2.34, O 2.36, O 2.45, O 2.92", "guest_moves_Å": 3.3, "film's_largest_move_Å": 1.3}, {"top_eV": 3.21, "neighbours_at_the_top_Å": "O 2.15, O 2.19, O 2.25, O 2.26, O 2.37, O 2.55, O 2.90", "next_site_eV": 1.99, "neighbours_there_Å": "O 2.16, O 2.22, O 2.33, O 2.41, O 2.54, Zn 2.59, O 2.60, O 2.62, O 2.77", "guest_moves_Å": 1.7, "film's_largest_move_Å": 1.5, "lesser_sites_passed": 2}], "film's_bonds_changed_at_the_end": {"broken": {"Zn–O": 5, "Sn–O": 1}, "made": {"Sn–O": 2, "Zn–O": 5}}, "lasting_change_in_the_film_eV": 0.34}}}, "doubts": ["Some of these results are doubtful; see the notes after them."], "notes_on_the_results": {"doubts": ["In the single step over the highest top in cell 2, one of the film's atoms moves 1.1 Å, and the guest only 0.4 Å. That may be what frees the guest, or a lower chain may avoid it."]}, "run_times": ["further relaxations at one charge, in r²SCAN at the searches' cutoff, in our DFT code, 2 runs (106 atoms): 71 to 77 s each on one H100.", "a stretch of the search for hops, in r²SCAN at the searches' cutoff, in our DFT code, 4 runs (106 atoms): 316 to 1,297 s each on one H100.", "searches for saddles and their ends with a learned potential, and not DFT, 4 runs (106 atoms): 581 to 699 s each on one shared H100.", "saddles from proposed paths, in r²SCAN at the searches' cutoff, in our DFT code, 2 runs (106 atoms): 63 to 201 s each on one H100.", "bands that could complete a lower chain, in r²SCAN at the searches' cutoff, in our DFT code (106 atoms): 57 s on one H100.", "single points in r²SCAN, with the search for lower states, in our DFT code, 8 runs (105 to 106 atoms): 85 to 405 s each on 8 vCPUs (AMD EPYC 9755).", "single points in r²SCAN, then r²SCAN+rVV10, then PBEsol, with the search for lower states, in our DFT code, 6 runs (106 atoms): 123 to 182 s each on 8 vCPUs (AMD EPYC 9755).", "single points in HSE06, then DD-PBE0, with the search for lower states, in our DFT code, 6 runs (106 atoms): 28 to 45 s each on one H100.", "relaxations of the film with the guest taken out, in r²SCAN at the searches' cutoff, in our DFT code, 2 runs (105 atoms): 293 to 343 s each on 4 vCPUs (AMD EPYC 9755)."]}